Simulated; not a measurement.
{"formula": "SrPtZnGa", "space_group": "R3m", "property": "Bader charges", "method": {"name": "r²SCAN, with Bader's analysis of the density", "program": "our DFT code", "known_error": "In our tests on over 100 crystals, our DFT code's and VASP's mean charges of an element differed by 0.01 e in the median, and by about 0.3 e at most, in perchlorates, where our DFT code's match a calculation with all the electrons."}, "notes": ["A Bader charge is not an oxidation state: in a salt it's usually smaller, and in an alloy it also counts how the atoms share the space.", "Our own script averages the atoms' charges, and gives any maximum of the density on a bond between two like atoms of a non-metal or metalloid to those atoms.", "Electrons between the atoms, as in an electride, count as an atom's unless the density has a maximum there.", "The values leave out spin–orbit coupling."], "values": {"mean_charges_e": {"Sr": 1.4, "Pt": -1.54, "Zn": -0.06, "Ga": 0.2}, "mean_basin_volumes_Å3": {"Sr": 21.2, "Pt": 29.4, "Zn": 20.9, "Ga": 19.1}}, "structure": {"cell": {"a": 4.377, "c": 16.4}, "sites": [["Sr", "3a", 0, 0, 0], ["Pt", "3a", 0, 0, 0.1905], ["Zn", "3a", 0, 0, 0.8079], ["Ga", "3a", 0, 0, 0.527]], "relaxed_in": "r²SCAN", "starting_structure": "a calculated one from the Alexandria database"}, "ground_state": {"method": "r²SCAN", "program": "our DFT code", "energy_above_hull_meV_per_atom": 37, "magnetic_order": "none"}, "run_times": {"this_property": ["Our DFT code, r²SCAN single point with Bader charges (4 atoms, 2,560 k-points): 35 s on 4 vCPUs (AMD EPYC)."]}}